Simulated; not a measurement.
{"film": "amorphous In–Ga–Zn oxide (In:Ga:Zn = 4:1:1)", "defect": "an oxygen vacancy", "method": "Plane-wave PAW DFT in VASP 6.6.1, with the potentials In_d, Ga_d_GW, Zn, O and H, at 450 eV, in a periodic amorphous cell of about 72 metal atoms, made self-consistent at the one k-point (¼, ¼, ¼). Each run begins with a rough one in PBEsol, which in a charged cell gives a BRMIX warning, as it starts from neutral atoms. Every run is a single point at a structure that r²SCAN relaxed in our DFT code, in a cell that a learned potential had quenched. A defect's structure is a minimum from a search about one site. It needn't be the lowest there, nor its charge the stable one. The cell has one defect for about 100 O, and a uniform background cancels any charge. Its O are matched to the perfect film's by the least movement, which also names any vacant site, and a distance from the defect is from the nearest of that site and its H. The O K edge is the absorption of X-rays by one O's 1s electron, in the dipole approximation, as the mean of three polarisations. The cell is made self-consistent, without spin, with a whole 1s electron or half of one taken from that O and from the cell, in the meta-GGA r²SCAN or LAK. With that density held, the empty levels are found at four special k-points. A line's energy is its level, plus the cost in total energy of the whole hole in the same functional, plus one constant for each method, which puts crystalline ZnO's highest peak at 537.6 eV, the median of seven published spectra, which span 1.1 eV. Lines are Gaussians, 1 eV wide at half height, and there are no vibrations or excitations of a second electron. Everything is for 528 to 548 eV. The edge is where the cross-section first reaches 0.25 Mb, the mean energy is weighted by it, and a peak is a maximum that stands out by 3% of the highest. An initial-state shift is the depth of r²SCAN's 1s level with no hole, less the mean in the perfect cell. For that, the levels of the half of the atoms that lie furthest from the defect are aligned with the perfect cell's. The O is the hydroxyl's, or at a vacancy the one within 4 Å whose level the vacancy changes most, up or down. It's compared with the O at the same site of the perfect film. A film's spectrum would be the mean over all its O. The initial-state shifts aren't corrected for the charged defect's periodic images or background. In, Ga and Zn count as bonded to O within 2.65, 2.35 and 2.5 Å, and to H within 2.45, 2.2 and 2.25, and H to O within 1.3.", "film's_making": "The film is modelled by 7 cubic, periodic and stoichiometric cells of 174 atoms, with no surface and no hydrogen of their own. A learned potential cooled each from a melt, at 10 K/ps from 1,900 to 700 K, at no pressure. 1 more of this film's cells was dropped for beginning to crystallise. r²SCAN relaxed the cells to zero pressure, though a cube keeps a shear stress of about 1 GPa, and aged them: it put a vacancy (neutral, and +2) or a proton at each O, or a hydride beside each metal atom, relaxed, undid that and relaxed again, and kept any form that was over 0.04 eV lower with no O–O or metal–metal bond. A wider search can still find lower ones. A sputtered or ALD film isn't made so, and its structure may differ.", "known_errors": "At three sites in r²SCAN with a whole hole, a 3×3×3 mesh in place of the four k-points changed the cross-section by 1% on average, and moved the edge and peaks by at most 0.1 eV, though a faint peak can come or go. No larger cell was tried, and no second code has repeated a spectrum.", "lab_check": "Six measured peaks of crystalline β-Ga₂O₃, In₂O₃ and Mg(OH)₂ were compared with our nearest ones. On the scale that we had fixed beforehand, from the highest peaks of ZnO and MgO, r²SCAN's with a whole hole were 1.0 eV off on average, or 30% of the peaks' spacing, which misses our bar of 15%. That matched different peaks of MgO, so after seeing the spectra we set the scale here on ZnO alone. On it the miss is 0.5 eV (15%) with a whole hole in either functional, which is no fresh test. Half a hole does as well on the oxides, but gives no separate first peak in the hydroxide. The heights weren't checked, and we found no measured spectrum of a film like these or of a defect.", "series": "O K edges: oxygen vacancies in amorphous In–Ga–Zn oxide (In:Ga:Zn = 4:1:1)", "cell": {"name": "cell 1, site 134", "atoms_with_no_defect": "In48 Ga12 Zn12 O102", "side_Å": 13.16, "film's_density_g/cm³": 6.37}, "charge": "+2", "metals_about_the_vacant_site_in_the_perfect_film": "In2Ga2", "atoms_within_4_Å_of_the_defect_or_described_below,_by_their_numbers_in_this_cell,_xyz_in_Å": "the vacant site: 0.00 0.00 0.00; Ga 54: 1.26 1.09 1.47; In 4: -1.28 1.42 -1.25; O 90: 1.21 -0.81 1.79; O 120: 0.12 0.15 -2.39; O 146: 2.37 0.49 -0.12; In 18: 1.59 -1.04 -1.56; O 123: -0.74 -2.58 -0.09; O 143: -2.47 -0.10 1.23; Ga 53: -1.79 -1.78 1.20; O 166: -2.38 -0.38 -1.45; O 132: -0.25 1.31 2.62; O 118: -1.73 2.58 0.57; Zn 71: 2.88 -1.40 0.87; O 137: 0.07 3.01 -1.41; O 75: 1.20 3.00 0.88; Ga 58: -2.12 1.46 2.26; O 131: 2.23 -2.74 -0.40; O 128: -1.29 -1.98 2.97; In 2: 0.51 -0.97 3.78; Ga 56: -0.38 3.93 0.37; In 20: -1.89 -0.85 -3.39; In 11: 0.74 -3.83 0.75; In 6: 2.12 3.10 -1.31", "about_this_form": ["A wider search in r²SCAN has since found a lower form at this site and charge.", "The film doesn't go back once this defect is undone, so its changes include a lasting rearrangement."], "O": "atom 120", "is": "the most changed O within 4 Å", "neighbours_(and_how_many_O_each_metal_has)": "In at 2.06 Å (5 O), In at 2.13 Å (5 O), In at 2.21 Å (5 O), In at 2.45 Å (5 O)", "from_the_defect_Å": 2.4, "in_the_perfect_film": "In at 2.06 Å (5 O), In at 2.07 Å (6 O), In at 2.13 Å (6 O)", "moved_from_there_Å": 0.32, "initial-state_shift_in_r²SCAN_eV": 0.59, "of_which_the_change_from_the_perfect_film_eV": 0.82, "absorption_in_the_perfect_film": {"cross-section_in_Mb_at_every_0.5_eV_from_528_eV": {"r²SCAN, whole hole": "0.00 0.00 0.00 0.00 0.01 0.04 0.13 0.31 0.55 0.75 0.93 1.01 0.86 0.71 0.68 0.66 0.58 0.48 0.46 0.55 0.66 0.64 0.58 0.52 0.55 0.61 0.58 0.50 0.48 0.48 0.45 0.40 0.37 0.33 0.31 0.29 0.28 0.28 0.30 0.30 0.32", "r²SCAN, half a hole": "0.00 0.00 0.00 0.01 0.04 0.09 0.20 0.36 0.50 0.68 0.94 1.05 1.00 0.91 0.85 0.77 0.65 0.55 0.60 0.73 0.76 0.72 0.66 0.64 0.72 0.77 0.68 0.61 0.60 0.58 0.54 0.50 0.45 0.41 0.36 0.33 0.32 0.33 0.32 0.33 0.36", "LAK, whole hole": "0.00 0.00 0.00 0.00 0.01 0.05 0.14 0.33 0.55 0.74 0.90 0.97 0.83 0.72 0.68 0.65 0.55 0.45 0.44 0.55 0.65 0.61 0.55 0.49 0.52 0.60 0.59 0.50 0.47 0.47 0.44 0.39 0.35 0.32 0.30 0.29 0.28 0.28 0.29 0.29 0.32"}, "peaks_in_eV_(and_Mb)": {"r²SCAN, whole hole": "533.4 (1.01), 538.1 (0.67), 540.6 (0.62)", "r²SCAN, half a hole": "533.5 (1.05), 537.8 (0.76), 540.4 (0.77)", "LAK, whole hole": "533.4 (0.98), 538.0 (0.65), 540.7 (0.61)"}, "edge_eV": {"r²SCAN, whole hole": 531.36, "r²SCAN, half a hole": 531.16, "LAK, whole hole": 531.31}, "mean_energy_eV": {"r²SCAN, whole hole": 538.26, "r²SCAN, half a hole": 538.38, "LAK, whole hole": 538.24}}, "absorption_with_the_defect": {"cross-section_in_Mb_at_every_0.5_eV_from_528_eV": {"r²SCAN, whole hole": "0.00 0.00 0.00 0.00 0.01 0.04 0.10 0.26 0.60 1.03 1.18 1.04 0.79 0.60 0.60 0.67 0.63 0.59 0.57 0.54 0.54 0.54 0.56 0.55 0.47 0.44 0.47 0.44 0.40 0.41 0.45 0.45 0.41 0.37 0.34 0.32 0.31 0.32 0.32 0.31 0.31", "r²SCAN, half a hole": "0.00 0.00 0.00 0.00 0.02 0.06 0.16 0.35 0.66 0.97 1.16 1.18 0.98 0.77 0.75 0.79 0.79 0.75 0.69 0.65 0.66 0.71 0.73 0.62 0.54 0.58 0.56 0.48 0.47 0.52 0.55 0.53 0.48 0.44 0.39 0.37 0.37 0.36 0.34 0.33 0.34", "LAK, whole hole": "0.00 0.00 0.00 0.00 0.01 0.05 0.12 0.30 0.67 1.05 1.12 0.94 0.71 0.58 0.63 0.68 0.63 0.57 0.52 0.50 0.53 0.52 0.52 0.52 0.45 0.41 0.44 0.43 0.39 0.40 0.43 0.44 0.41 0.37 0.34 0.32 0.31 0.32 0.32 0.31 0.31"}, "peaks_in_eV_(and_Mb)": {"r²SCAN, whole hole": "532.9 (1.18), 535.5 (0.67), 543.3 (0.45)", "r²SCAN, half a hole": "533.3 (1.20), 535.7 (0.80), 538.8 (0.73), 540.6 (0.59), 543.0 (0.55)", "LAK, whole hole": "532.8 (1.14), 535.4 (0.68), 541.1 (0.44), 543.3 (0.44)"}, "edge_eV": {"r²SCAN, whole hole": 531.49, "r²SCAN, half a hole": 531.28, "LAK, whole hole": 531.39}, "mean_energy_eV": {"r²SCAN, whole hole": 538.16, "r²SCAN, half a hole": 538.2, "LAK, whole hole": 538.13}}, "change_from_the_perfect_film_eV": {"edge": {"r²SCAN, whole hole": 0.13, "r²SCAN, half a hole": 0.12, "LAK, whole hole": 0.08}, "mean energy": {"r²SCAN, whole hole": -0.1, "r²SCAN, half a hole": -0.18, "LAK, whole hole": -0.12}}, "run_times": ["r²SCAN ground state, with core levels and field gradients, in VASP, 2 runs (173 to 174 atoms): 475 to 723 s each on 16 vCPUs (Intel Xeon).", "r²SCAN single point with a core hole, and its absorption at that density, in VASP, 2 runs (173 to 174 atoms): 2,610 to 3,151 s each on 16 vCPUs (AMD EPYC).", "r²SCAN single point with half a core hole, and its absorption at that density, in VASP, 2 runs (173 to 174 atoms): 2,302 to 2,350 s each on 16 vCPUs (AMD EPYC, Intel Xeon).", "LAK single point with a core hole, and its absorption at that density, in VASP, 2 runs (173 to 174 atoms): 1,814 to 2,118 s each on 16 vCPUs (Intel Xeon).", "LAK ground state, with core levels and field gradients, in VASP, 2 runs (173 to 174 atoms): 956 to 1,268 s each on 16 vCPUs (AMD EPYC)."]}